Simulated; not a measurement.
{"formula": "LiTlGeF6", "space_group": "P312", "property": "effective masses", "method": {"name": "r²SCAN without spin–orbit coupling or phonons, as the bare bands' conductivity masses, averaged over each edge's carriers at 300 K", "program": "The DFT code and BoltzTraP2 26.3.1", "known_error": "Without spin–orbit coupling, masses in compounds of Tl, Pb, Bi, Po or At can be far off, and in our tests on two lead chalcogenides were about four times the measured ones or more."}, "notes": ["A carrier's mass is the harmonic mean over directions.", "The distance to the next band is the least at one k-point, among the states within 0.1 eV of the edge.", "Spin–orbit coupling on its heavy atoms can change the masses markedly.", "Coordinates of k are in the reciprocal axes of the conventional cell.", "The remaining notes are on the crystal's structure and ground state.", "Without spin–orbit coupling, the gap in r²SCAN of a halide of Tl or Pb is typically about 10% too narrow.", "With spin–orbit coupling a gap in r²SCAN is usually too narrow, so it needn't be nearer the real one than the gap without."], "structure": {"cell": {"a": 5.125, "c": 6.082}, "sites": [["Li", "1a", 0, 0, 0], ["Tl", "1d", "1/3", "2/3", 0.5], ["Ge", "1e", "2/3", "1/3", 0], ["F", "6l", 0.3654, 0.0576, 0.8302]], "relaxed_in": "r²SCAN", "starting_structure": "a calculated one from the Alexandria database"}, "values": {"electron_mass_mₑ": 0.93, "electron_masses_by_direction_mₑ": {"in the ab plane": 0.84, "along c": 1.2}, "electron_density_of_states_mass_mₑ": 2.0, "effective_density_of_conduction_states_at_300_K_per_cm3": 7e+19, "conduction_bottom_at": "M", "distance_to_the_next_conduction_band_eV": 1.48, "hole_mass_mₑ": 1.5, "hole_masses_by_direction_mₑ": {"in the ab plane": 2.0, "along c": 0.94}, "hole_density_of_states_mass_mₑ": 2.3, "effective_density_of_valence_states_at_300_K_per_cm3": 9e+19, "valence_top_at": "near k = (0.33, 0.33, 0.2)", "distance_to_the_next_valence_band_eV": 1.61}, "ground_state": {"method": "r²SCAN", "program": "dft", "energy_above_hull_meV_per_atom": 17, "magnetic_order": "none"}, "run_times": {"this_property": ["r²SCAN single point with band energies, 2 runs (9 atoms, 81 k-points): 7 s (bands at 1 k-point) and 12 s (bands at 55 k-points) on 4 vCPUs (AMD EPYC).", "r²SCAN single point with band energies, 4 runs (9 atoms, 81 k-points): from 9 s (bands at 235 k-points) to 12 s (bands at 320 k-points) on 16 vCPUs (AMD EPYC), summing to 42 s.", "BoltzTraP2, band interpolation and Boltzmann transport (9 atoms, 2 bands, 452 irreducible k-points): 6 s on 4 vCPUs (Intel Xeon).", "Together these used 13 vCPU-minutes."]}}